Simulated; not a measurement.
{"formula": "Ba3RhAg", "space_group": "P2_1/m", "property": "electric field gradients and quadrupole couplings", "method": {"name": "r²SCAN", "program": "dft", "known_error": "In our tests on 74 crystals, none a known magnet or with a U, 83 quadrupole couplings lay typically 10% from the measured ones, but small ones can be far off, and in four salts with nearly degenerate d orbitals Fe's Mössbauer splittings were mostly 1.6 to 3 times too large."}, "notes": ["The gradients are for atoms at rest. Vzz is the tensor's principal value of largest size. A coupling is the size of eQVzz/h, for the isotope's tabulated quadrupole moment Q (Stone, IAEA, INDC(NDS)-0833, 2021). A site's number counts its element's sites in the structure's order.", "The gradients are those of the magnetic state, whose order, uneven filling of the orbitals or slight distortion can give a site a gradient or an asymmetry that the structure's symmetry forbids. Where it makes a site's atoms differ, the largest is given. An NQR line leaves out the hyperfine field of that order, which would split it."], "caution": "Some of these results are doubtful; see the notes after them.", "structure": {"cell": {"a": 8.998, "b": 4.884, "c": 9.278, "beta": 113.76}, "sites": [["Ba", "2e", 0.0734, 0.25, 0.2308], ["Ba", "2e", 0.3021, 0.25, 0.8991], ["Ba", "2e", 0.6591, 0.25, 0.4227], ["Rh", "2e", 0.031, 0.25, 0.5385], ["Ag", "2e", 0.6631, 0.25, 0.8241]], "relaxed_in": "r²SCAN", "starting_structure": "a calculated one from the Alexandria database"}, "values": {"sites": {"Ba1": {"Vzz_1e21_V_per_m2": 8.28, "asymmetry": 0.8, "Vzz_axis": "at 76° to its shortest bond (to Rh)", "isotope": "137Ba", "quadrupole_coupling_size_MHz": 47.3, "highest_NQR_line_MHz": 26.1}, "Ba2": {"Vzz_1e21_V_per_m2": -6.58, "asymmetry": 0.7, "Vzz_axis": "towards a neighbouring Rh", "isotope": "137Ba", "quadrupole_coupling_size_MHz": 37.5, "highest_NQR_line_MHz": 20.2}, "Ba3": {"Vzz_1e21_V_per_m2": -8.43, "asymmetry": 0.72, "Vzz_axis": "towards a neighbouring Rh", "isotope": "137Ba", "quadrupole_coupling_size_MHz": 48.1, "highest_NQR_line_MHz": 26.1}, "Rh": {"Vzz_1e21_V_per_m2": 1.97, "asymmetry": 0.62}, "Ag": {"Vzz_1e21_V_per_m2": -4.77, "asymmetry": 0.91}}}, "ground_state": {"method": "r²SCAN", "program": "dft", "energy_above_hull_meV_per_atom": 59, "magnetic_order": "antiferromagnetic", "kind_of_order_is_decided_in_this_method": false}, "notes_on_the_results": {"notes": ["At Rh and Ag, a coarser mesh of k-points may change the gradient by up to a quarter, or by 0.04 × 10²¹ V/m² where it is small.", "Where the asymmetry is near 1, Vzz's sign and axis say little.", "The remaining notes are on the crystal's structure and ground state.", "The magnetic order is undecided, since the lowest states are too close to rank with confidence. DFT often gives a metal weak moments that the real one lacks, so this one's may not be real."]}, "run_times": {"this_property": ["r²SCAN single point with electric field gradients, with its SCF unconverged, 2 runs (20 atoms, 270 k-points, spin-polarised): 20 to 33 min each on 16 vCPUs (AMD EPYC).", "r²SCAN single point with electric field gradients (20 atoms, 270 k-points, spin-polarised): 39 min on 32 vCPUs (Intel Xeon).", "r²SCAN single point with electric field gradients (20 atoms, 120 k-points, spin-polarised): 4.3 min on 16 vCPUs (AMD EPYC).", "Together these used 36 vCPU-hours."]}}